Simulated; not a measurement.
{"formula": "Rb2MoO3(SeO3)", "space_group": "Pnma", "property": "phonon spectrum", "method": {"name": "harmonic phonons by finite displacements in r²SCAN", "program": "The DFT code for the forces and phonopy 4.13 for the interpolation, with our own scripts for the force constants and sums", "known_error": "In our tests of r²SCAN on insulators without moments, the highest optical frequency at Γ, without any longitudinal shift, was typically 1.3% from the measured one (91 crystals) and the entropy at 298 K 1.2% (62), with nine in ten within about 6 and 4%, but one soft polar mode was 30% too low."}, "notes": ["The force constants are from frozen waves at 8 distinct wavevectors, on a superlattice that is at least 12 Å across.", "The LO–TO splitting is from Born charges and ε∞ found by perturbation theory with r²SCAN.", "The sums over the modes are given whether or not the crystal survives to each temperature, and leave out anharmonicity and thermal expansion.", "An instability between the calculated wavevectors could be missed, as could a weak one to a uniform strain.", "The Debye temperature is that of a Debye spectrum with the same mean frequency, and can lie far from the usual one, which rests on the sound waves.", "The dispersion's lines are in the reciprocal axes of the conventional cell, and run from Γ up to the wave that doubles the primitive cell. A point with * is interpolated, which is least sure for the lowest branches, and can make a real mode imaginary. At ζ = 0 the longitudinal modes have their shift for that direction. Only the lowest and the highest modes are listed, and … stands for the rest.", "Wavevectors q are in the reciprocal axes of the conventional cell.", "The remaining notes are on the crystal's structure and ground state.", "In a wide-gap oxide of Ti, V, Nb, Ta, Mo or W, the gap in r²SCAN is typically 0 to 15% below the measured edge of absorption, by our tests."], "values": {"has_imaginary_modes": false, "highest_frequency_cm-1": 949, "optical_frequencies_at_gamma_cm-1": [30, 35, 39, 40, 47, 55, 55, 57, 59, 59, 60, 60, 66, 68, 72, 74, 75, 78, 78, 79, 81, 83, 84, 85, 88, 90, 92, 95, 96, 98, 100, 104, 105, 105, 106, 107, 110, 113, 113, 116, 117, 127, 133, 138, 142, 149, 149, 154, 155, 177, 178, 192, 192, 198, 200, 219, 227, 228, 230, 230, 235, 260, 260, 262, 264, 272, 278, 282, 282, 340, 340, 347, 347, 352, 355, 361, 364, 380, 380, 381, 382, 395, 395, 405, 408, 417, 421, 429, 433, 476, 493, 495, 519, 669, 671, 671, 673, 712, 712, 739, 744, 752, 760, 853, 860, 861, 861, 864, 867, 868, 868, 876, 886, 918, 922, 941, 949], "frequencies_at_zone_boundary_cm-1": {"q = (0, 0, 1/2)": [18, 18, 20, 20, 38, 38, 44, 44, 54, 54, 58, 58, 59, 59, 63, 63, 71, 71, 74, 74, 76, 76, 79, 79, 88, 88, 91, 91, 93, 93, 97, 97, 99, 99, 104, 104, 107, 107, 109, 109, 112, 112, 117, 117, 130, 130, 140, 140, 149, 149, 154, 154, 178, 178, 192, 192, 203, 203, 224, 224, 229, 229, 233, 233, 260, 260, 263, 263, 276, 276, 283, 283, 340, 340, 348, 348, 354, 354, 362, 362, 380, 380, 381, 381, 395, 395, 407, 407, 420, 420, 431, 431, 494, 494, 519, 519, 669, 669, 672, 672, 712, 712, 747, 747, 764, 764, 855, 855, 861, 861, 868, 868, 872, 872, 886, 886, 920, 920, 949, 949], "q = (1/2, 0, 0)": [38, 38, 41, 41, 44, 44, 48, 48, 50, 50, 59, 59, 66, 66, 67, 67, 71, 71, 73, 73, 78, 78, 79, 79, 82, 82, 82, 82, 91, 91, 93, 93, 96, 96, 100, 100, 102, 102, 105, 105, 127, 127, 133, 133, 138, 138, 144, 144, 151, 151, 156, 156, 178, 178, 184, 184, 211, 211, 213, 213, 214, 214, 223, 223, 263, 263, 269, 269, 282, 282, 286, 286, 353, 353, 354, 354, 355, 355, 356, 356, 385, 385, 386, 386, 390, 390, 400, 400, 426, 426, 433, 433, 477, 477, 502, 502, 670, 670, 672, 672, 741, 741, 747, 747, 825, 825, 841, 841, 864, 864, 864, 864, 865, 865, 891, 891, 931, 931, 936, 936], "q = (0, 1/2, 1/2)": [40, 40, 45, 45, 49, 49, 49, 49, 55, 55, 62, 62, 69, 69, 70, 70, 71, 71, 74, 74, 76, 76, 80, 80, 82, 82, 87, 87, 92, 92, 96, 96, 97, 97, 100, 100, 102, 102, 110, 110, 118, 118, 126, 126, 131, 131, 143, 143, 161, 161, 166, 166, 179, 179, 195, 195, 199, 199, 216, 216, 227, 227, 239, 239, 259, 259, 267, 267, 276, 276, 280, 280, 340, 340, 343, 343, 355, 355, 360, 360, 380, 380, 387, 387, 402, 402, 405, 405, 416, 416, 429, 429, 485, 485, 487, 487, 682, 682, 683, 683, 711, 711, 740, 740, 740, 740, 850, 850, 862, 862, 865, 865, 884, 884, 916, 916, 916, 916, 939, 939], "q = (0, 1/2, 0)": [41, 41, 42, 42, 50, 50, 52, 52, 52, 52, 64, 64, 69, 69, 70, 70, 73, 73, 75, 75, 77, 77, 78, 78, 84, 84, 86, 86, 91, 91, 96, 96, 99, 99, 100, 100, 102, 102, 112, 112, 112, 112, 125, 125, 130, 130, 146, 146, 160, 160, 167, 167, 179, 179, 195, 195, 199, 199, 216, 216, 228, 228, 239, 239, 259, 259, 267, 267, 277, 277, 278, 278, 340, 340, 343, 343, 356, 356, 358, 358, 380, 380, 388, 388, 402, 402, 405, 405, 417, 417, 429, 429, 484, 484, 487, 487, 682, 682, 683, 683, 711, 711, 739, 739, 742, 742, 850, 850, 864, 864, 864, 864, 885, 885, 914, 914, 917, 917, 939, 939], "q = (1/2, 0, 1/2)": [42, 42, 43, 43, 44, 44, 44, 44, 50, 50, 58, 58, 66, 66, 68, 68, 72, 72, 74, 74, 76, 76, 79, 79, 80, 80, 83, 83, 88, 88, 94, 94, 96, 96, 102, 102, 103, 103, 103, 103, 126, 126, 133, 133, 140, 140, 141, 141, 152, 152, 155, 155, 180, 180, 181, 181, 210, 210, 214, 214, 218, 218, 218, 218, 264, 264, 268, 268, 283, 283, 284, 284, 353, 353, 354, 354, 355, 355, 356, 356, 385, 385, 386, 386, 391, 391, 397, 397, 427, 427, 433, 433, 481, 481, 500, 500, 670, 670, 672, 672, 744, 744, 744, 744, 829, 829, 835, 835, 864, 864, 864, 864, 869, 869, 887, 887, 933, 933, 935, 935], "q = (1/2, 1/2, 0)": [43, 43, 43, 43, 53, 53, 53, 53, 57, 57, 57, 57, 65, 65, 65, 65, 71, 71, 71, 71, 77, 77, 77, 77, 85, 85, 85, 85, 92, 92, 92, 92, 97, 97, 97, 97, 112, 112, 112, 112, 135, 135, 135, 135, 140, 140, 140, 140, 164, 164, 164, 164, 180, 180, 180, 180, 213, 213, 213, 213, 216, 216, 216, 216, 270, 270, 270, 270, 276, 276, 276, 276, 350, 350, 350, 350, 360, 360, 360, 360, 387, 387, 387, 387, 391, 391, 391, 391, 427, 427, 427, 427, 481, 481, 481, 481, 683, 683, 683, 683, 739, 739, 739, 739, 816, 816, 816, 816, 864, 864, 864, 864, 899, 899, 899, 899, 928, 928, 928, 928], "q = (1/2, 1/2, 1/2)": [44, 44, 44, 44, 53, 53, 53, 53, 59, 59, 59, 59, 63, 63, 63, 63, 69, 69, 69, 69, 77, 77, 77, 77, 86, 86, 86, 86, 92, 92, 92, 92, 98, 98, 98, 98, 112, 112, 112, 112, 136, 136, 136, 136, 140, 140, 140, 140, 163, 163, 163, 163, 180, 180, 180, 180, 212, 212, 212, 212, 216, 216, 216, 216, 270, 270, 270, 270, 276, 276, 276, 276, 351, 351, 351, 351, 360, 360, 360, 360, 388, 388, 388, 388, 390, 390, 390, 390, 427, 427, 427, 427, 481, 481, 481, 481, 683, 683, 683, 683, 739, 739, 739, 739, 816, 816, 816, 816, 864, 864, 864, 864, 899, 899, 899, 899, 928, 928, 928, 928]}, "dispersion_cm-1": {"(ζ, 0, 0)": {"ζ = 0": [0, 0, 0, 30, 35, 39, 40, 47, 55, 55, 57, 59, 59, 60, 60, 66, 70, "…", 896, 919, 922, 941, 949], "ζ = 1/4*": [20, 24, 38, 38, 39, 43, 45, 50, 51, 53, 56, 57, 60, 61, 64, "…", 894, 922, 927, 939, 945], "ζ = 1/2": [38, 38, 41, 41, 45, 45, 48, 48, 50, 50, 59, 59, 66, 66, 67, 67, 71, 71, 73, 73, 78, 78, 79, 79, 81, 81, 82, 82, 91, 91, "…", 864, 864, 865, 865, 891, 891, 931, 931, 936, 936]}, "(0, ζ, 0)": {"ζ = 0": [0, 0, 0, 30, 35, 39, 40, 47, 55, 57, 57, 59, 59, 60, 66, 68, 69, "…", 917, 918, 922, 941, 949], "ζ = 1/4*": [22, 31, 37, 42, 44, 45, 49, 52, 55, 57, 57, 61, 62, 66, 66, "…", 915, 916, 922, 940, 943], "ζ = 1/2": [41, 41, 42, 42, 50, 50, 52, 52, 52, 52, 64, 64, 69, 69, 70, 70, 73, 73, 75, 75, 77, 77, 78, 78, 84, 84, 86, 86, 91, 91, "…", 864, 864, 885, 885, 914, 914, 917, 917, 939, 939]}, "(0, 0, ζ)": {"ζ = 0": [0, 0, 0, 30, 35, 39, 40, 49, 55, 55, 57, 59, 59, 60, 60, 66, 68, "…", 887, 918, 922, 949, 949], "ζ = 1/4*": [9, 11, 19, 26, 31, 42, 42, 51, 53, 55, 56, 58, 58, 60, 61, "…", 886, 918, 922, 949, 949], "ζ = 1/2": [18, 18, 21, 21, 38, 38, 44, 44, 54, 54, 58, 58, 59, 59, 63, 63, 71, 71, 74, 74, 76, 76, 79, 79, 88, 88, 91, 91, 93, 93, "…", 868, 868, 872, 872, 886, 886, 920, 920, 949, 949]}}, "density_of_states": {"bin_width_cm-1": 50, "percent_of_modes": [6, 23, 11, 8, 6, 7, 2, 10, 4, 3, 0, 0, 0, 3, 4, 1, 2, 6, 4]}, "mean_frequency_cm-1": 321, "mean_frequency_by_element_cm-1": {"Rb": 80, "Mo": 278, "Se": 241, "O": 422}, "debye_temperature_of_the_mean_frequency_K": 616, "widest_gap_cm-1": 150, "branch_groups": [{"branches": 64, "range_cm-1": [0, 240], "kinetic_energy_percent": {"O": 38, "Rb": 37, "Se": 13, "Mo": 12}}, {"branches": 8, "range_cm-1": [259, 287], "kinetic_energy_percent": {"O": 82}}, {"branches": 8, "range_cm-1": [340, 364], "kinetic_energy_percent": {"O": 88}}, {"branches": 8, "range_cm-1": [380, 409], "kinetic_energy_percent": {"O": 88}}, {"branches": 4, "range_cm-1": [416, 438], "kinetic_energy_percent": {"O": 79, "Se": 11}}, {"branches": 4, "range_cm-1": [476, 519], "kinetic_energy_percent": {"O": 88}}, {"branches": 4, "range_cm-1": [669, 683], "kinetic_energy_percent": {"O": 83, "Se": 17}}, {"branches": 20, "range_cm-1": [711, 949], "kinetic_energy_percent": {"O": 86}}], "zero_point_energy_meV_per_atom": 59.7, "vibrational_free_energy_meV_per_atom": {"50 K": 59, "100 K": 55, "200 K": 39, "298 K": 14, "600 K": -99, "1000 K": -303}, "vibrational_entropy_J_per_K_mol_atoms": {"50 K": 4.2, "100 K": 10.6, "200 K": 20.5, "298 K": 27.8, "600 K": 42.9, "1000 K": 55.0}, "isochoric_heat_capacity_J_per_K_mol_atoms": {"50 K": 6.8, "100 K": 11.7, "200 K": 16.8, "298 K": 19.6, "600 K": 23.1, "1000 K": 24.2}, "isochoric_specific_heat_at_298_K_J_per_g_K": 0.444, "mean_on_site_force_constant_N_per_m": {"Rb": 37, "Mo": 810, "Se": 571, "O": 241}, "rms_displacement_along_one_axis_at_298_K_Å": {"Rb": 0.141, "Mo": 0.097, "Se": 0.13, "O": 0.141}, "rms_displacement_along_one_axis_at_0_K_Å": {"Rb": 0.053, "Mo": 0.037, "Se": 0.047, "O": 0.068}, "rms_displacement_by_axis_at_298_K_Å": {"Rb": {"a": 0.134, "b": 0.138, "c": 0.15}, "Mo": {"a": 0.087, "b": 0.099, "c": 0.103}, "Se": {"a": 0.115, "b": 0.161, "c": 0.109}, "O": {"a": 0.131, "b": 0.151, "c": 0.14}}}, "structure": {"cell": {"a": 7.811, "b": 6.204, "c": 14.424}, "sites": [["Rb", "4c", 0.1266, 0.25, 0.0328], ["Rb", "4c", 0.1578, 0.25, 0.2993], ["Mo", "4c", 0.1013, 0.25, 0.7691], ["Se", "4c", 0.0826, 0.25, 0.5623], ["O", "4c", 0.2578, 0.25, 0.4981], ["O", "4c", 0.329, 0.25, 0.7778], ["O", "8d", 0.0469, 0.0253, 0.8349], ["O", "8d", 0.1111, 0.0481, 0.6438]], "relaxed_in": "r²SCAN", "starting_structure": "a measured one from the Crystallography Open Database"}, "ground_state": {"method": "r²SCAN", "program": "dft", "energy_above_hull_meV_per_atom": 0, "magnetic_order": "none"}, "notes_on_the_results": {"notes": ["The optical frequencies at Γ are without the shift of the longitudinal modes, which takes none above the highest.", "The zone's boundary is listed only where a wave doubles the cell. The softest mode there has 38% of its kinetic energy on Rb, 23% on Mo, 23% on O and 17% on Se, and moves the atoms mostly along b."]}, "run_times": {"this_property": ["r²SCAN single point, 151 runs: from 16 s (40 atoms, 32 k-points) to 2.2 min (80 atoms, 16 k-points) on 16 vCPUs, summing to 93 min.", "r²SCAN DFPT permittivity and Born charges with their ground state (40 atoms, 18 k-points, further k-points of its own for the field's response): 48 s on 16 vCPUs (AMD EPYC).", "phonopy, phonon spectrum and thermal properties from given force constants (40 atoms): 8 s on 4 vCPUs (AMD EPYC).", "phonopy, phonon density of states from given force constants (40 atoms): 3 s on 4 vCPUs (AMD EPYC).", "phonopy, phonon dispersion from given force constants (40 atoms): 2 s on 4 vCPUs (AMD EPYC).", "Together these used 25 vCPU-hours."]}}